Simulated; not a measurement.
{"formula": "LaPd2In", "space_group": "P6_3/mmc", "property": "vacancy", "of": {"defect": "La vacancy", "charge": 0}, "method": {"name": "r²SCAN supercell, relaxed in a fixed cell", "program": "dft", "known_error": "In 25 pure metals the vacancy's energy was 0.3 eV from the measured one on average and up to 1.1 eV off; no alloy or metallic compound was checked, and of magnetic compounds only two oxides, whose O vacancies were 0.3 and 0.9 eV too high."}, "notes": ["It is in a supercell of 48 atoms that repeats every 9.3 Å.", "In the compound the chemical potential of La is at most its element's, and wherever it is lower, the vacancy costs less by as much."], "structure": {"cell": {"a": 4.661, "c": 9.4}, "sites": [["La", "2c", "1/3", "2/3", 0.25], ["Pd", "4f", "1/3", "2/3", 0.5762], ["In", "2a", 0, 0, 0]], "relaxed_in": "r²SCAN", "starting_structure": "a measured one from the Crystallography Open Database"}, "values": {"formation_energy_with_its_atom_put_in_its_element_eV": 3.95, "the_same_with_no_atom_moved_eV": 4.07, "element_as": "double hcp La (space group P6_3/mmc)", "change_of_net_moment_muB": 0.0}, "ground_state": {"method": "r²SCAN", "program": "dft", "energy_above_hull_meV_per_atom": 0, "magnetic_order": "none"}, "notes_on_the_results": {"notes": ["Relaxing moves the nearest atoms: 8 Pd by between 0.23 Å inwards and 0.05 Å outwards; 6 In by 0.08 Å inwards on average.", "A learned potential (PET-OMat) gave DFT its first guess, and found no other low minimum by pushing the atoms around this vacancy."]}, "run_times": {"this_property": ["The learned potential PET-OMat, relaxations of a supercell with a vacancy (47 atoms, 1 defect position): 32 s on 16 vCPUs (AMD EPYC).", "r²SCAN relaxation in a fixed cell, 2 runs (18 k-points, 4 steps): 58 s (48 atoms) and 69 s (47 atoms) on 16 vCPUs (AMD EPYC).", "r²SCAN single point, 4 runs (47 atoms): from 40 s (18 k-points) to 4.4 min (150 k-points) on 16 vCPUs (AMD EPYC), summing to 8.2 min.", "r²SCAN single point, 2 runs (8 atoms): 8 s (108 k-points) and 90 s (900 k-points) on 4 vCPUs (AMD EPYC).", "Together these used 3.0 vCPU-hours.", "Its runs, timed or not, include those on the perfect crystal, but not any shared ones behind its element's energy."]}}